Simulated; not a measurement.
{"step": "CH3CH(CH3)O* → CH3C(CH3)O* + H*", "face": "Ni(111)", "about": "Part of a network of reactions for the thermal atomic layer deposition of Ni on itself. The slab was cut from the crystal at rev-vdW-DF2's lattice (a = 3.497 Å), and is 6.1 Å thick, with its lowest 50% of atoms held. It's a magnet in rev-vdW-DF2, with up to 0.7 μB on an atom, and the learned potentials that proposed its structures take no spin. In rev-vdW-DF2's tests of this slab with Cl, CO and an adatom, a finer k-mesh than the energies' moved an energy of adsorption by up to 0.01 eV (0.8%), a wider cell (where the site was the same) by 0.007 eV (0.4%), and more held layers by 0.01 eV (0.6%), where the percentages are of those energies' mean size. r²SCAN+rVV10 makes the clean slab a stronger magnet than rev-vdW-DF2 does (0.81 μB an atom against 0.65), and can stand apart on it: counted from CH₄ and H₂, it puts a C atom 0.48 eV higher, against at most 0.13 on the pure metals without spin.", "method": "Plane-wave PAW DFT in our DFT code. rev-vdW-DF2 made the structures and vibrations, from starts that learned potentials proposed, and r²SCAN+rVV10, optB88-vdW and RPBE are single points on those structures. optB88-vdW is close kin to rev-vdW-DF2, so their agreement shows little, and RPBE has no dispersion, so it binds large fragments too weakly. A star marks what is adsorbed. Each fragment is alone in its cell on a clean face, where a film that grows is crowded and rough. Energies are electronic, with no zero-point energy unless they say so. The slab is Ni64, with its lowest 32 atoms held, in a cell of 0.85 nm² by 25 Å, with a dipole correction. Its k-mesh is 2×2 shifted for structures and 3×3 shifted for energies, which are extrapolated from a Gaussian smearing of 0.2 eV. Each energy had a search for lower electronic states. rev-vdW-DF2's also tested for a magnet, and the other methods have spin only where it found one. Wavenumbers are with the slab held still, so by the reduced mass the stretch of a bond to one of its atoms is too low, by up to about half where that atom is much the lighter. Reactants and products are each at their lowest found, and apart, from runs that aren't among those timed here. Atoms count as bonded within 1.22 times the sum of their covalent radii plus 0.1 Å, and hollows of different stacking aren't told apart.", "search": "The learned potential PET-MAD began 18 scans and 40 guesses with the bonds half made, and refined the lowest, which it also tried at 24 other places. Another learned potential climbed from 32 copies of the lowest tops. DFT tried 1 of the lowest paths, and a lower one may exist. Moves between sites and conformers are taken to be faster than the step. One calculator jumped between all these structures, which is the likely cause of any warning on its trajectory's energy.", "known_errors": ["Against 15 barriers of small molecules on Ru, Rh, Ir and NiAl, derived from measurements (three are those of functionals that match molecular beams, one of them RPBE), the mean absolute error was 0.41 eV (46% of the mean size) in rev-vdW-DF2, 0.50 (55%) in r²SCAN+rVV10, 0.35 (39%) in optB88-vdW and 0.16 (18%) in RPBE. On average rev-vdW-DF2 put the 7 from the gas 0.56 eV (77%) too low, the 5 splittings on the surface 0.29 eV (31%) too low and the 3 recombinations 0.28 eV (22%) too high. In rev-vdW-DF2, 29 differences between them of over 0.2 eV (0.87 on average) were 58% off, and 86% had the right sign. So rev-vdW-DF2 missed our pass mark (0.2 eV and 25%, with differences under 50% off and 85% right in sign). RPBE met it. Trends between faces are barely tested. No measured case had a halogen, a precursor or a large ligand, or was on Mo or a silicide.", "A random 162 steps were searched again on PET-MAD alone, about three times as hard and from another seed. In rev-vdW-DF2 its top was over 0.1 eV lower (about 14% of a typical barrier) in 24, and that much higher in 11. Only 10 of the lower ones were converged saddles that lead to the products, and those were at most 0.5 eV lower.", "As a test of the program alone, VASP made r²SCAN+rVV10 single points on the same structures for 1099 steps of smaller fragments without spin. Its barriers differed from our DFT code's by a mean 0.004 eV (0.6% of their mean size), and by at most 0.03."], "outcome": "The top is a saddle that was converged on DFT's forces, with a negative curvature along its mode. DFT relaxations from its two sides gave the structures before and after it. Those could stop at 0.05 eV/Å, so either may be a shelf and no true minimum.", "top_above_the_reactants_eV": {"rev-vdW-DF2": 0.86, "r²SCAN+rVV10": 0.96, "optB88-vdW": 0.96, "RPBE": 1.05, "range": "0.19 eV, 20% of their mean size (0.10 eV without RPBE)"}, "reaction_energy_eV": {"rev-vdW-DF2": 0.26, "r²SCAN+rVV10": 0.39, "optB88-vdW": 0.34, "RPBE": 0.52, "range": "0.26 eV, 69% of their mean size (0.13 eV without RPBE)", "signs": "agree"}, "rates": {"about": "By transition-state theory, at kT/h over the highest in free energy of the top and the two sides, with no tunnelling, diffusion or count of equivalent paths. Where two fragments meet, a constant is per site, and is to be multiplied by both coverages. The adsorbate's atoms vibrate harmonically on a rigid slab, with imaginary modes and those under 50 cm⁻¹ raised to that, which understates the entropy of what is loosely bound.", "°C": [200, 300, 400], "forward": {"rev-vdW-DF2_zero_point_change_to_the_top_eV": -0.2, "rev-vdW-DF2_prefactor_over_the_top_at_300_°C_per_s": "6.2e+12", "log10_rate_constant_per_s": {"rev-vdW-DF2": [5.7, 7.0, 7.9], "r²SCAN+rVV10": [4.6, 6.1, 7.2], "optB88-vdW": [4.7, 6.2, 7.2], "RPBE": [3.7, 5.3, 6.5], "range": [2.0, 1.7, 1.4], "range_without_RPBE": [1.1, 0.9, 0.7]}}, "backward": {"rev-vdW-DF2_zero_point_change_to_the_top_eV": -0.02, "rev-vdW-DF2_prefactor_over_the_top_at_300_°C_per_s": "1.8e+13", "log10_rate_constant_per_s": {"rev-vdW-DF2": [7.0, 8.1, 8.9], "r²SCAN+rVV10": [7.3, 8.4, 9.1], "optB88-vdW": [6.8, 8.0, 8.8], "RPBE": [7.7, 8.7, 9.4], "range": [0.9, 0.7, 0.6], "range_without_RPBE": [0.5, 0.4, 0.3]}}}, "in_rev-vdW-DF2": {"apart": {"CH3CH(CH3)O*": "O to 3 Ni", "CH3C(CH3)O*": "C to 1 Ni; O to 2 Ni", "H*": "H to 3 Ni"}, "along_the_path": {"before": {"eV_against_the_top_on_the_structures_mesh": -0.49, "parting_C5–H6_Å": 1.12, "bonded": "O to 2 Ni"}, "top": {"eV_against_the_top_on_the_structures_mesh": 0.0, "parting_C5–H6_Å": 1.56, "bonded": "C to 1 Ni; H to 1 Ni; O to 2 Ni"}, "after": {"eV_against_the_top_on_the_structures_mesh": -0.51, "parting_C5–H6_Å": 2.47, "bonded": "C to 1 Ni; H to 3 Ni; O to 2 Ni"}}, "at_the_top": {"bonds_to_the_slab_Å": {"C5–Ni(s)": [2.15], "H6–Ni(s)": [1.53], "O11–Ni(s)": [1.99, 1.99]}, "own_bonds_Å": {"C1–C5": 1.51, "C5–C7": 1.51, "C5–O11": 1.38}, "bader_charge_e": -0.48, "bader_charges_e": {"C1": 0.02, "C5": 0.47, "C7": 0.02, "O11": -1.03}, "work_function_eV": {"clean": 5.33, "with_it": 4.38}, "d_band_centre_of_the_bonded_atoms_when_clean_eV": -1.46, "moment_of_the_cell_μB": {"clean": 41.45, "with_it": 41.2}, "largest_move_of_a_slab_atom_Å": 0.11, "wavenumbers_cm-1": "892i 79 96 110 190 216 219 227 270 389 489 496 550 778 904 947 970 1053 1162 1183 1341 1355 1394 1405 1414 1421 1799 2897 2899 2962 2964 3019 3023", "structure_Å": "C1 0.00 0.00 2.96; H2 -0.31 -0.85 2.32; H3 -0.90 0.49 3.36; H4 0.60 -0.40 3.79; C5 0.85 0.98 2.17; H6 -0.30 1.68 1.38; C7 1.29 2.19 2.97; H8 0.43 2.74 3.37; H9 1.88 2.88 2.34; H10 1.93 1.85 3.80; O11 1.90 0.36 1.52; Ni(s) 0.40 1.23 0.09; Ni(s) 1.70 -0.99 0.08; Ni(s) 2.97 1.21 0.08"}}, "run_times": ["a search for a fragment's poses with the learned potential PET-MAD (75 atoms): 724 s on 16 vCPUs (Intel Xeon).", "a search for a step's saddles with the learned potential PET-MAD (75 atoms): 1,237 s on 16 vCPUs (AMD EPYC).", "rev-vdW-DF2 search for a saddle and its ends in our DFT code, with the learned potential PET-MAD choosing the steps (75 atoms): 1,941 s on 16 vCPUs (Intel Xeon).", "rev-vdW-DF2 relaxation of a slab in our DFT code (64 atoms): 78 s on 16 vCPUs (AMD EPYC).", "rev-vdW-DF2 single point on a slab in our DFT code, with a search for lower electronic states, 3 runs (64 to 75 atoms): 123 to 379 s each on 16 vCPUs (AMD EPYC, Intel Xeon).", "r²SCAN+rVV10 single point on a slab in our DFT code, with a search for lower electronic states, 2 runs (64 to 75 atoms): 859 to 914 s each on 16 vCPUs (AMD EPYC, Intel Xeon).", "optB88-vdW single point on a slab in our DFT code, with a search for lower electronic states, 2 runs (64 to 75 atoms): 200 to 463 s each on 16 vCPUs (AMD EPYC, Intel Xeon).", "RPBE single point on a slab in our DFT code, with a search for lower electronic states, 2 runs (64 to 75 atoms): 187 to 266 s each on 16 vCPUs (Intel Xeon).", "searches for saddles and their ends with a learned potential, and not DFT (75 atoms): 17 s on one shared H100.", "rev-vdW-DF2 force constants of an adsorbate by finite differences in our DFT code, 2 runs (75 atoms): 977 to 1,088 s each on 16 vCPUs (AMD EPYC)."]}